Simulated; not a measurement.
{"formula": "Ba3GaO", "space_group": "Pm-3m", "property": "plasma frequency and Fermi velocity", "method": {"name": "r²SCAN+rVV10", "program": "The DFT code and BoltzTraP2 26.3.1", "known_error": "In our tests on 28 metals, its plasma frequencies missed the measured ones by 13% in the median and were mostly too high, most of all in the magnets Fe and FeSn, at 1.7 and 2.6 times the measured."}, "notes": ["BoltzTraP2 interpolated the bands from 60 irreducible k-points. The sums over the Fermi surface are at 300 K, without spin–orbit coupling. The plasma frequency is Drude's, unscreened. All electrons are taken to have one mean free path λ, which isn't calculated. Correlations that make electrons heavier are left out.", "These are the figures of the magnetic order that is given, and can change much with that order."], "caution": "The crystal's structure or ground state is in some doubt; see the notes after the results.", "structure": {"cell": {"a": 5.4}, "sites": [["Ba", "3c", 0, 0.5, 0.5], ["Ga", "1a", 0, 0, 0], ["O", "1b", 0.5, 0.5, 0.5]], "relaxed_in": "r²SCAN+rVV10", "starting_structure": "a calculated one from the Alexandria database"}, "values": {"plasma_frequency_eV": 2.92, "rms_fermi_velocity_1e5_m_per_s": 3.91, "resistivity_times_mean_free_path_1e-16_ohm_m2": 24.2, "spin_polarisation_of_current_percent": -51}, "ground_state": {"method": "r²SCAN+rVV10", "program": "dft", "energy_above_hull_meV_per_atom": 22, "magnetic_order": "ferromagnetic"}, "notes_on_the_results": {"notes": ["The mean plasma frequency is 1.44 eV for the majority spin and 2.53 eV for the minority spin, which add in squares. In these sums the two spins have 0.21 and 0.46 states per eV and atom, with root-mean-square velocities of 3.47 and 4.09 × 10⁵ m/s. With one relaxation time, the current's spin polarisation is 51%, in favour of the minority spin.", "The remaining notes are on the crystal's structure and ground state.", "The crystal lies 22 meV per atom above another structure of this formula, one built by analogy with a form of Ba₃GaH, in space group Pnma.", "DFT often gives a metal weak moments that the real one lacks, so this one's may not be real."]}, "run_times": {"this_property": ["r²SCAN+rVV10 single point with band energies (5 atoms, 9×9×9 k-mesh, bands at 28 k-points, spin-polarised): 20 s on 4 vCPUs (AMD EPYC).", "r²SCAN+rVV10 single point with band energies, 2 runs (5 atoms, 9×9×9 k-mesh, spin-polarised): 11 s (bands at 60 k-points) and 17 s (bands at 320 k-points) on 16 vCPUs (AMD EPYC).", "BoltzTraP2, band interpolation and Boltzmann transport, 2 runs (5 atoms, 10 bands): 3 s (60 irreducible k-points) and 4 s (28 irreducible k-points) on 4 vCPUs (Intel Xeon).", "Together these used 9.3 vCPU-minutes."]}}